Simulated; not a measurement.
{"formula": "Y2CoNiZn", "space_group": "Imm2", "property": "magnetic ground state among collinear orders", "method": {"name": "r²SCAN", "program": "dft", "known_error": "On metals of V to Ni other than oxides and halides in our tests, it told rightly whether a magnet has a net moment or is an antiferromagnet in 82 of 96, made strong magnets' net moments 14% too large on average, and gave moments to 13 of 22 that have no magnetic order. Its competing phases and elements may have used one too. Put on one zero, their energies agreed within 0.13 meV per atom in nine of ten, but about one magnetic run in fifty ended in another state."}, "notes": ["The moments are spins alone, and a site's is that within a sphere whose radius is about 0.4 of its atom's shortest bond.", "r²SCAN puts the magnetic metals Cr, Fe and Co too low in energy beside many of their compounds, so one that has been made can seem unstable, most of all where that element is among its competing phases.", "Plain r²SCAN's moments in the antiferromagnetic metals that we tested were about right where the measured ones are large, but 1 to 2 μB too high where those are about 2 μB or less. Plain r²SCAN also gives moments, small or large, to many metals that have no magnetic order."], "caution": "Some of these results are doubtful; see the notes after them.", "values": {"magnetic_order": "antiferromagnetic", "kind_of_order_is_decided_in_this_method": true, "net_moment_μB_per_formula_unit": 0.0, "site_moments_μB": {"Y": [0.08, -0.08, 0.0], "Co": [1.18, -1.18], "Ni": [0.21, -0.21]}, "list_of_orders": [{"order": "the ground state's order (spins opposed in none of the Co–Co pairs at 4.24 Å, half at 5.31 Å and all at 5.34 Å)", "energy_meV_per_magnetic_atom": -12.4}, {"order": "spins opposed in none of the Co–Co pairs at 4.24 Å, all at 5.31 Å and none at 5.34 Å", "energy_meV_per_magnetic_atom": -4.6}, {"order": "spins opposed in all of the Co–Co pairs at 4.24 Å, half at 5.31 Å and all at 5.34 Å", "energy_meV_per_magnetic_atom": -2.7}, {"order": "parallel spins", "energy_meV_per_magnetic_atom": 0}]}, "structure": {"cell": {"a": 4.237, "b": 8.135, "c": 5.339}, "sites": [["Y", "4d", 0, 0.2917, 0], ["Co", "2a", 0, 0, 0.2939], ["Ni", "2a", 0, 0, 0.7275], ["Zn", "2b", 0, 0.5, 0.5056]], "relaxed_in": "r²SCAN", "starting_structure": "a calculated one from the Open Quantum Materials Database"}, "ground_state": {"method": "r²SCAN", "program": "dft", "energy_above_hull_meV_per_atom": 41}, "notes_on_the_results": {"notes": ["By their coarse meshes of k-points, the list's energies can be several meV off.", "Spins are parallel out to 4.24 Å, and opposed in half of the Co–Co pairs at 5.31 Å and in all at 5.34 Å. The spins form alternating (011) layers, 4.5 Å apart. Only some starts reach its moments, and DFT often gives such a metal moments that the real one lacks, so this one's may not be real.", "This is the lowest state found from 14 collinear starts. The list's distances and energies, per Co, are from rougher runs with fewer k-points, on one structure close to the final one. With the two compared states relaxed and with the full k-points, this state lies 10.7 meV per Co below parallel spins. The list leaves out further states, from +22 up.", "By our own fit to the orders' energies, the couplings compete. So a non-collinear order, which this search leaves out, is likely to be lower.", "Parallel spins gain 50 meV per Co over the state without moments, to which they first led, when they are relaxed from the opposed order's symmetrised structure and larger moments. That shifts atoms by up to 0.05 Å, and the gain includes any tilts or other moves that come with it. The comparison of the orders is with that state."]}}